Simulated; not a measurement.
{"formula": "Mn2SnSe4", "space_group": "Pnma", "property": "phonon spectrum", "method": {"name": "harmonic phonons by finite displacements in r²SCAN+rVV10", "program": "The DFT code for the forces and phonopy 4.13 for the interpolation, with our own scripts for the force constants and sums", "known_error": "In our tests of r²SCAN on magnetic insulators, mostly with a U, the highest optical frequency at Γ, without any longitudinal shift, was typically 1% from the measured one and at worst 35% (17 crystals), and the entropy, which lacks the spins' part, up to 22% too low (4)."}, "notes": ["The force constants are from frozen waves at 8 distinct wavevectors, on a superlattice that is at least 12 Å across.", "The LO–TO splitting is from Born charges and ε∞ found by perturbation theory with PBEsol+U, on the crystal as relaxed in PBEsol+U, with a U of 3.9 eV on Mn, so the longitudinal modes and the highest frequency are less sure than the rest.", "The optical frequencies at Γ are without the shift of the longitudinal modes.", "The sums over the modes are given whether or not the crystal survives to each temperature, and leave out anharmonicity, thermal expansion and the spins' part.", "An instability between the calculated wavevectors could be missed, as could a weak one to a uniform strain.", "The Debye temperature is that of a Debye spectrum with the same mean frequency, and can lie far from the usual one, which rests on the sound waves.", "The dispersion's lines are in the reciprocal axes of the conventional cell, and run from Γ up to the wave that doubles the primitive cell. A point with * is interpolated, which is least sure for the lowest branches, and can make a real mode imaginary. At ζ = 0 the longitudinal modes have their shift for that direction.", "Wavevectors q are in the reciprocal axes of the conventional cell.", "The values leave out spin–orbit coupling.", "The remaining notes are on the crystal's structure and ground state.", "Without a U, the gap in r²SCAN+rVV10 of a compound with moments on an open d shell can be several times too narrow.", "r²SCAN+rVV10 can choose the wrong magnetic order, or give one to a crystal that really has none."], "values": {"has_imaginary_modes": false, "highest_frequency_cm-1": 269, "optical_frequencies_at_gamma_cm-1": [35, 40, 46, 50, 51, 52, 54, 56, 60, 63, 63, 67, 71, 73, 74, 76, 76, 78, 81, 87, 87, 88, 88, 89, 94, 98, 99, 99, 101, 105, 107, 108, 109, 114, 115, 118, 120, 124, 130, 131, 138, 138, 138, 139, 142, 145, 145, 146, 146, 147, 150, 150, 154, 155, 160, 164, 168, 177, 181, 183, 190, 193, 195, 196, 196, 198, 205, 218, 221, 227, 228, 228, 229, 233, 236, 239, 251, 260, 260, 260, 261], "highest_longitudinal_frequency_at_gamma_cm-1": 269, "frequencies_at_zone_boundary_cm-1": {"q = (1/2, 0, 0)": [23, 23, 23, 23, 45, 45, 49, 49, 53, 53, 60, 60, 62, 62, 70, 70, 72, 72, 75, 75, 81, 81, 83, 83, 84, 84, 89, 89, 100, 100, 103, 103, 105, 105, 107, 107, 116, 116, 129, 129, 130, 130, 132, 132, 137, 137, 139, 139, 144, 144, 147, 147, 148, 148, 154, 154, 159, 159, 170, 170, 179, 179, 191, 191, 193, 193, 196, 196, 203, 203, 220, 220, 228, 228, 228, 228, 234, 234, 252, 252, 260, 260, 260, 260], "q = (0, 0, 1/2)": [37, 37, 44, 44, 46, 46, 50, 50, 56, 56, 61, 61, 61, 61, 68, 68, 72, 72, 78, 78, 86, 86, 88, 88, 92, 92, 96, 96, 101, 101, 103, 103, 104, 104, 108, 108, 114, 114, 118, 118, 125, 125, 129, 129, 136, 136, 137, 137, 139, 139, 144, 144, 150, 150, 150, 150, 155, 155, 167, 167, 180, 180, 186, 186, 198, 198, 200, 200, 215, 215, 222, 222, 229, 229, 231, 231, 234, 234, 239, 239, 257, 257, 264, 264], "q = (1/2, 0, 1/2)": [37, 37, 48, 48, 51, 51, 52, 52, 55, 55, 57, 57, 58, 58, 69, 69, 74, 74, 80, 80, 80, 80, 87, 87, 94, 94, 99, 99, 99, 99, 103, 103, 104, 104, 107, 107, 113, 113, 117, 117, 128, 128, 128, 128, 138, 138, 138, 138, 138, 138, 144, 144, 150, 150, 150, 150, 154, 154, 166, 166, 183, 183, 185, 185, 198, 198, 199, 199, 215, 215, 222, 222, 229, 229, 231, 231, 234, 234, 239, 239, 258, 258, 263, 263], "q = (0, 1/2, 0)": [39, 39, 41, 41, 48, 48, 51, 51, 59, 59, 65, 65, 66, 66, 67, 67, 75, 75, 78, 78, 86, 86, 93, 93, 95, 95, 96, 96, 99, 99, 100, 100, 108, 108, 111, 111, 115, 115, 117, 117, 125, 125, 133, 133, 136, 136, 138, 138, 144, 144, 145, 145, 148, 148, 151, 151, 160, 160, 161, 161, 181, 181, 185, 185, 191, 191, 191, 191, 211, 211, 215, 215, 228, 228, 229, 229, 245, 245, 246, 246, 259, 259, 259, 259], "q = (1/2, 1/2, 0)": [42, 42, 42, 42, 43, 43, 43, 43, 61, 61, 61, 61, 69, 69, 69, 69, 78, 78, 78, 78, 90, 90, 90, 90, 94, 94, 94, 94, 100, 100, 100, 100, 109, 109, 109, 109, 116, 116, 116, 116, 131, 131, 131, 131, 135, 135, 135, 135, 143, 143, 143, 143, 152, 152, 152, 152, 158, 158, 158, 158, 184, 184, 184, 184, 191, 191, 191, 191, 213, 213, 213, 213, 228, 228, 228, 228, 246, 246, 246, 246, 259, 259, 259, 259], "q = (1/2, 1/2, 1/2)": [48, 48, 48, 48, 60, 60, 60, 60, 64, 64, 64, 64, 68, 68, 68, 68, 73, 73, 73, 73, 76, 76, 76, 76, 95, 95, 95, 95, 103, 103, 103, 103, 108, 108, 108, 108, 121, 121, 121, 121, 130, 130, 130, 130, 133, 133, 133, 133, 145, 145, 145, 145, 148, 148, 148, 148, 153, 153, 153, 153, 180, 180, 180, 180, 201, 201, 201, 201, 215, 215, 215, 215, 232, 232, 232, 232, 239, 239, 239, 239, 258, 258, 258, 258], "q = (0, 1/2, 1/2)": [52, 52, 53, 53, 56, 56, 61, 61, 62, 62, 63, 63, 68, 68, 69, 69, 74, 74, 74, 74, 75, 75, 75, 75, 93, 93, 98, 98, 103, 103, 105, 105, 108, 108, 111, 111, 119, 119, 121, 121, 127, 127, 129, 129, 134, 134, 135, 135, 143, 143, 147, 147, 147, 147, 150, 150, 152, 152, 156, 156, 174, 174, 185, 185, 200, 200, 203, 203, 213, 213, 217, 217, 230, 230, 234, 234, 238, 238, 239, 239, 257, 257, 259, 259]}, "dispersion_cm-1": {"(ζ, 0, 0)": {"ζ = 0": [0, 0, 0, 35, 40, 46, 50, 51, 52, 54, 56, 60, 63, 63, 67, 71, 73, 74, 76, 76, 78, 81, 87, 87, 88, 88, 89, 94, 98, 99, 99, 101, 105, 107, 108, 109, 114, 115, 118, 124, 127, 130, 131, 138, 138, 138, 139, 142, 145, 145, 146, 147, 149, 150, 150, 154, 157, 160, 164, 173, 177, 181, 188, 190, 193, 196, 196, 198, 200, 205, 221, 221, 227, 228, 228, 229, 233, 236, 251, 251, 259, 260, 261, 261], "ζ = 1/4*": [11, 12, 24, 32, 33, 47, 50, 52, 55, 57, 57, 57, 63, 64, 66, 71, 73, 74, 76, 76, 79, 80, 83, 84, 87, 89, 89, 91, 98, 100, 100, 103, 105, 106, 107, 108, 115, 116, 123, 125, 129, 131, 131, 136, 138, 138, 139, 140, 144, 145, 147, 147, 148, 149, 153, 154, 158, 160, 166, 173, 178, 180, 189, 190, 193, 196, 196, 196, 202, 205, 220, 221, 227, 228, 228, 229, 234, 235, 251, 251, 260, 260, 260, 261], "ζ = 1/2": [23, 23, 23, 23, 45, 45, 49, 49, 53, 53, 60, 60, 62, 62, 70, 70, 72, 72, 75, 75, 81, 81, 83, 83, 84, 84, 89, 89, 100, 100, 103, 103, 105, 105, 107, 107, 116, 116, 129, 129, 130, 130, 132, 132, 137, 137, 139, 139, 144, 144, 147, 147, 148, 148, 154, 154, 159, 159, 170, 170, 179, 179, 191, 191, 193, 193, 196, 196, 203, 203, 220, 220, 228, 228, 228, 228, 234, 234, 252, 252, 260, 260, 260, 260]}, "(0, ζ, 0)": {"ζ = 0": [0, 0, 0, 35, 39, 46, 51, 51, 52, 54, 56, 60, 63, 63, 67, 73, 74, 75, 76, 76, 78, 81, 87, 87, 88, 88, 89, 95, 98, 99, 99, 101, 105, 107, 108, 109, 114, 115, 120, 122, 124, 130, 131, 138, 138, 138, 142, 145, 145, 146, 146, 147, 150, 150, 154, 155, 156, 160, 164, 168, 177, 181, 183, 190, 193, 195, 196, 198, 205, 205, 218, 221, 227, 228, 228, 233, 236, 239, 245, 251, 259, 260, 261, 261], "ζ = 1/4*": [19, 21, 39, 41, 45, 50, 53, 53, 55, 56, 61, 63, 64, 64, 65, 66, 69, 72, 78, 80, 82, 84, 84, 89, 91, 93, 94, 98, 98, 99, 103, 103, 106, 109, 110, 110, 112, 112, 117, 121, 126, 127, 131, 132, 135, 140, 141, 142, 143, 146, 147, 148, 150, 150, 152, 153, 157, 158, 162, 166, 178, 182, 186, 186, 191, 192, 192, 196, 208, 209, 215, 219, 227, 228, 229, 231, 239, 242, 246, 249, 259, 260, 260, 260], "ζ = 1/2": [39, 39, 41, 41, 48, 48, 51, 51, 59, 59, 65, 65, 66, 66, 67, 67, 75, 75, 78, 78, 86, 86, 93, 93, 95, 95, 96, 96, 99, 99, 100, 100, 108, 108, 111, 111, 115, 115, 117, 117, 125, 125, 133, 133, 136, 136, 138, 138, 144, 144, 145, 145, 148, 148, 151, 151, 160, 160, 161, 161, 181, 181, 185, 185, 191, 191, 191, 191, 211, 211, 215, 215, 228, 228, 229, 229, 245, 245, 246, 246, 259, 259, 259, 259]}, "(0, 0, ζ)": {"ζ = 0": [0, 0, 0, 35, 39, 46, 50, 51, 52, 54, 56, 60, 63, 63, 67, 71, 73, 74, 76, 76, 78, 81, 87, 87, 88, 88, 89, 94, 98, 99, 99, 101, 105, 107, 108, 109, 114, 115, 118, 120, 125, 130, 131, 138, 138, 139, 139, 142, 145, 145, 146, 146, 147, 150, 154, 155, 159, 164, 168, 169, 181, 181, 183, 190, 195, 196, 196, 198, 201, 205, 218, 226, 227, 228, 228, 229, 233, 236, 239, 251, 260, 261, 261, 269], "ζ = 1/4*": [21, 24, 38, 47, 47, 48, 49, 51, 52, 56, 58, 60, 64, 64, 65, 66, 68, 76, 78, 78, 80, 83, 85, 87, 89, 90, 93, 94, 95, 97, 102, 102, 104, 105, 105, 109, 111, 119, 121, 125, 126, 126, 129, 133, 133, 138, 140, 141, 143, 143, 146, 146, 147, 150, 152, 155, 156, 158, 166, 168, 176, 182, 185, 188, 197, 197, 197, 198, 209, 212, 220, 223, 228, 229, 230, 231, 231, 236, 238, 246, 258, 259, 263, 267], "ζ = 1/2": [37, 37, 44, 44, 46, 46, 50, 50, 56, 56, 61, 61, 61, 61, 68, 68, 72, 72, 78, 78, 86, 86, 88, 88, 92, 92, 96, 96, 101, 101, 103, 103, 104, 104, 108, 108, 114, 114, 118, 118, 125, 125, 129, 129, 136, 136, 137, 137, 139, 139, 144, 144, 150, 150, 150, 150, 155, 155, 167, 167, 180, 180, 186, 186, 198, 198, 200, 200, 215, 215, 222, 222, 229, 229, 231, 231, 234, 234, 239, 239, 257, 257, 264, 264]}}, "density_of_states": {"bin_width_cm-1": 20, "percent_of_modes": [0, 2, 10, 13, 10, 11, 11, 13, 3, 7, 5, 8, 5, 2]}, "mean_frequency_cm-1": 135, "mean_frequency_by_element_cm-1": {"Mn": 128, "Sn": 144, "Se": 137}, "debye_temperature_of_the_mean_frequency_K": 259, "widest_gap_cm-1": 0, "zero_point_energy_meV_per_atom": 25.1, "vibrational_free_energy_meV_per_atom": {"50 K": 24, "100 K": 19, "200 K": -6, "298 K": -41, "600 K": -194, "1000 K": -456}, "vibrational_entropy_J_per_K_mol_atoms": {"50 K": 5.7, "100 K": 15.6, "200 K": 30.0, "298 K": 39.3, "600 K": 56.4, "1000 K": 69.0}, "isochoric_heat_capacity_J_per_K_mol_atoms": {"50 K": 10.0, "100 K": 18.1, "200 K": 22.8, "298 K": 23.9, "600 K": 24.7, "1000 K": 24.8}, "isochoric_specific_heat_at_298_K_J_per_g_K": 0.307, "mean_on_site_force_constant_N_per_m": {"Mn": 62, "Sn": 198, "Se": 105}, "rms_displacement_along_one_axis_at_298_K_Å": {"Mn": 0.129, "Sn": 0.106, "Se": 0.108}, "rms_displacement_along_one_axis_at_0_K_Å": {"Mn": 0.055, "Sn": 0.04, "Se": 0.045}, "rms_displacement_by_axis_at_298_K_Å": {"Mn": {"a": 0.129, "b": 0.132, "c": 0.125}, "Sn": {"a": 0.113, "b": 0.113, "c": 0.089}, "Se": {"a": 0.108, "b": 0.113, "c": 0.103}}}, "structure": {"cell": {"a": 13.452, "b": 7.789, "c": 6.496}, "sites": [["Mn", "4a", 0, 0, 0], ["Mn", "4c", 0.2309, 0.25, 0.5009], ["Sn", "4c", 0.4116, 0.25, 0.0801], ["Se", "4c", 0.081, 0.25, 0.244], ["Se", "4c", 0.4078, 0.25, 0.694], ["Se", "8d", 0.1701, 0.0019, 0.7626]], "relaxed_in": "r²SCAN+rVV10", "starting_structure": "a calculated one from the Materials Project"}, "ground_state": {"method": "r²SCAN+rVV10", "program": "dft", "energy_above_hull_meV_per_atom": 35, "magnetic_order": "antiferromagnetic"}, "notes_on_the_results": {"notes": ["The zone's boundary is listed only where a wave doubles the cell. The softest mode there has 57% of its kinetic energy on Se, 22% on Sn and 21% on Mn, and moves the atoms mostly along c.", "The spectrum has no gap wider than 6 cm⁻¹.", "The forces are those of its calculated antiferromagnetic order at 0 K."]}, "run_times": {"this_property": ["r²SCAN+rVV10 single point, 115 runs (spin-polarised): from 61 s (28 atoms, 96 k-points) to 7.1 min (56 atoms, 48 k-points) on 16 vCPUs, summing to 8.8 h.", "PBEsol+U single point (28 atoms, 18 k-points, spin-polarised): 24 s on 4 vCPUs (AMD EPYC).", "PBEsol+U single point, 2 runs (28 atoms, spin-polarised): 23 s (72 k-points) and 25 s (64 k-points) on 16 vCPUs (AMD EPYC).", "PBEsol+U relaxation (28 atoms, 36 k-points, spin-polarised, 6 steps): 39 s on 16 vCPUs (AMD EPYC).", "PBEsol+U single point with band energies, 3 runs (28 atoms, 72 k-points, spin-polarised): from 33 s (bands at 10 k-points) to 1.8 min (bands at 94 k-points) on 16 vCPUs (AMD EPYC), summing to 3.5 min.", "PBEsol+U DFPT permittivity and Born charges with their ground state (28 atoms, 72 k-points, further k-points of its own for the field's response, spin-polarised): 20 min on 16 vCPUs (AMD EPYC).", "phonopy, phonon spectrum and thermal properties from given force constants (28 atoms): 6 s on 4 vCPUs (AMD EPYC).", "phonopy, phonon density of states from given force constants (28 atoms): 3 s on 4 vCPUs (AMD EPYC).", "phonopy, phonon dispersion from given force constants (28 atoms): 2 s on 4 vCPUs (AMD EPYC).", "Together these used 147 vCPU-hours."]}}